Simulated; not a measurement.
{"formula": "Ti2Ta2In", "space_group": "I4/mmm", "property": "electron–phonon coupling and superconductivity", "method": {"name": "Harmonic phonons and their coupling to the electrons by linear response in r²SCAN, without spin–orbit coupling, and then the isotropic Eliashberg equations, with an assumed μ* of 0.13, the conventional value (arXiv:cond-mat/9604124), which we take at the phonons' root mean square energy", "program": "dft", "known_error": "In our tests on 39 superconductors it gave 0.3 to 5.5 times the measured transition temperature, and typically 1.3 times, on 20 its λ was typically 1.5 times the value inferred from experiment, and a few metals that hardly superconduct, or don't, got transitions of up to 12 K."}, "notes": ["The mesh of phonons stands for a supercell 14 Å wide. The electrons' smearing of 0.4 eV, with which the phonons were calculated, can hide a weak charge-density wave. For the sums over the Fermi surface, the phonons and their coupling were interpolated onto a much denser mesh.", "Spin fluctuations are left out, and if they are strong here they would lower the transition, or remove it. Spin–orbit coupling is left out, which may matter with Ta.", "Our own script gets the gap at 0 K, which is Δ and not 2Δ, from the isotropic transition by Mitrović's fit, the coherence length from that gap, and the penetration depth from λ and the plasma energy, as means over directions for a crystal without defects."], "values": {"electron_phonon_coupling_lambda": 0.53, "lambda_by_the_element_that_moves": {"Ti": 0.15, "Ta": 0.26, "In": 0.12}, "three_lowest_branches_share_of_lambda_percent": 32, "most_strongly_coupled_share_of_the_zone_that_gives_half_of_lambda_percent": 43, "superconducting_temperature_K": 1.5, "superconducting_temperature_at_other_mu_star_K": {"0.10": 2.4, "0.16": 0.8}, "superconducting_temperature_anisotropic_K": 1.7, "superconducting_temperature_by_mcmillans_formula_K": 1.6, "superconducting_temperature_by_allen_and_dynes_formula_K": 1.7, "superconducting_gap_meV": 0.22, "gap_spread_percent": 71, "london_penetration_depth_nm": 55, "coherence_length_nm": 240, "sommerfeld_coefficient_with_phonon_enhancement_mJ_per_K2_per_mol_of_formula_units": 16, "states_of_both_spins_at_fermi_level_per_eV_per_atom": 0.9, "plasma_energy_eV": 4.5, "root_mean_square_fermi_speed_1e6_m_per_s": 0.39, "coupling_weighted_logarithmic_mean_phonon_energy_meV": 15, "coupling_weighted_root_mean_square_phonon_energy_meV": 18, "lambda_times_mean_square_phonon_energy_meV2": 170, "phonon_energy_below_which_half_of_lambda_lies_meV": 15, "highest_phonon_energy_meV": 31}, "structure": {"cell": {"a": 3.328, "c": 16.447}, "sites": [["Ti", "4e", 0, 0, 0.3921], ["Ta", "4e", 0, 0, 0.202], ["In", "2a", 0, 0, 0]], "relaxed_in": "r²SCAN", "starting_structure": "a calculated one from the Alexandria database"}, "ground_state": {"method": "r²SCAN", "program": "dft", "energy_above_hull_meV_per_atom": 0, "magnetic_order": "none"}, "notes_on_the_results": {"notes": ["The anisotropic transition temperature is from equations that let the gap vary over the Fermi surface, and follow the density of states away from the Fermi level. At a quarter of that temperature, the middle 90% of the states at the Fermi level have gaps of 0.14 to 0.31 meV, a spread of 71% of their mean.", "With an eighth of the points on the mesh for the Fermi surface, λ comes out within 1%, and the transition within 0.1 K. The full mesh's density of states is within 3% of the converged one. The phonons' own mesh wasn't refined. The phonons were calculated directly at none of the wavevectors that would double the primitive cell, so an instability there could be missed."]}, "run_times": {"this_property": ["r²SCAN single point, 2 runs (5 atoms): 4 s (100 k-points) and 14 s (1,125 k-points) on 4 vCPUs (Intel Xeon).", "r²SCAN relaxation (5 atoms, 512 k-points, 3 steps): 14 s on 4 vCPUs (Intel Xeon).", "r²SCAN DFPT electron–phonon coupling with its ground state, Boltzmann resistivity and Eliashberg equations (5 atoms, 200 k-points, 25-point q-mesh, 5,400-point fine k- and q-mesh): 18 min on 16 vCPUs (Intel Xeon).", "Together these used 4.7 vCPU-hours."]}}